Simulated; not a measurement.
{"formula": "GaSnIrS2", "space_group": "Cm", "property": "large polarons", "method": {"name": "r²SCAN, by Fröhlich's model and Feynman's solution of it, from the band masses, the Born charges and the vibrations at Γ", "program": "dft", "known_error": "In our tests on six simple semiconductors and halides, the electrons' coupling lay within 20% of the value that follows from measurements in five (listed by Devreese, arXiv:cond-mat/0004497) and was half of it in CuCl (whose measured phonon we took from memory), and holes, edges of d or f bands and compounds of Pb, Bi or Po weren't tested."}, "notes": ["Spin–orbit coupling is left out. Where an edge is made of the levels of Sn or Ir, other than s levels, it can change that carrier's mass severalfold, and the other values change with the mass.", "Masses are in electron masses, at the polar phonons' energy from each band edge, and α is the Fröhlich coupling. The model leaves out short-range forces, which can trap a carrier whatever its α.", "Here k is in the reciprocal vectors of the cell that is given."], "caution": "Some of these results are doubtful; see the notes after them.", "values": {"electron_frohlich_coupling": 0.323, "electron_polaron_binding_meV": 9.9, "electron_polaron_mass_m_e": 0.32, "hole_frohlich_coupling": 0.391, "hole_polaron_binding_meV": 12, "hole_polaron_mass_m_e": 0.51, "mean_longitudinal_polar_phonon_meV": 30}, "structure": {"cell": {"a": 10.535, "b": 3.922, "c": 5.101, "beta": 108.94}, "sites": [["Ga", "2a", 0, 0, 0], ["Sn", "2a", 0.3421, 0, 0.4406], ["Ir", "2a", 0.7737, 0, 0.6862], ["S", "2a", 0.2074, 0, 0.926], ["S", "2a", 0.5556, 0, 0.3176]], "relaxed_in": "r²SCAN", "starting_structure": "a calculated one from the Alexandria database"}, "ground_state": {"method": "r²SCAN", "program": "dft", "energy_above_hull_meV_per_atom": 76, "magnetic_order": "none"}, "notes_on_the_results": {"notes": ["ε∞ is 11.47 and ε₀ is 16.2, and 1/ε∞ − 1/ε₀, as a mean over directions, is 0.0252. The longitudinal polar modes that screen most lie between 19 and 44 meV.", "Electrons, at the zone-boundary point k = (0, 0, 0.5): the conductivity mass is 0.30, and α uses ⟨√m⟩² = 0.35. Summed over the polar modes, α is 0.32, and with a mean phonon of 30 meV the length √(ħ/2mω) is 18.8 Å. The polaron is bound by 9.9 meV, and its mass is 0.32. With the band's anisotropy, the coupling is taken to add to the polaron's mass as α = 0.39 would in a round band. By direction and band, the masses run from about 0.20 to 1.7 or more, so one mass stands for them only roughly.", "Holes, at the zone-boundary point k = (0, 0, 0.5): the conductivity mass is 0.47, and α uses ⟨√m⟩² = 0.54. Summed over the polar modes, α is 0.39, and with a mean phonon of 30 meV the length √(ħ/2mω) is 15.2 Å. The polaron is bound by 12.0 meV, and its mass is 0.51. With the band's anisotropy, the coupling is taken to add to the polaron's mass as α = 0.48 would in a round band. By direction and band, the masses run from about 0.25 to 1.8 or more, so one mass stands for them only roughly.", "With so narrow a calculated gap, ε∞ and a light band's mass can be far off, and the polarons' values with them.", "The remaining notes are on the crystal's structure and ground state.", "At its size, the gap in r²SCAN is typically 20 to 40% too narrow, by our tests, and can be under half the real one."]}, "run_times": {"this_property": ["r²SCAN DFPT Γ-point phonons, permittivity and Born charges with their ground state (5 atoms, 243 k-points, 825-point k-mesh for the density and further k-points of its own for the field's response): 68 s on 16 vCPUs (Intel Xeon).", "r²SCAN single point with band energies (5 atoms, 243 k-points, bands at 105 k-points): 10 s on 4 vCPUs (Intel Xeon).", "Together these used 19 vCPU-minutes."]}}